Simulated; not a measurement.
{"formula": "CsSbSe2", "space_group": "P2_1/c", "property": "the gap and the moments in a hybrid functional", "method": {"name": "a hybrid functional, starting from the crystal as relaxed in r²SCAN+rVV10", "program": "dft", "settings": {"hybrid": "r2SCANh"}, "run_in": "r²SCANh", "as_run": ["The DFT code calculated the crystal as relaxed in r²SCAN+rVV10, with no atom moved, in r²SCANh, which has 10% exact exchange at every range, with the rest of exchange and correlation from r²SCAN."], "in_general": "Bands and any moments are made self-consistent in the hybrid from the ground state's magnetic order, with atoms held and without spin–orbit coupling. The less a crystal screens, the more exact exchange it needs. In our tests against 125 nonmagnetic solids' measured gaps, HSE06 was mostly nearer where PBE0 gave under 5 eV, which averaged 0.5 too wide. PBE0 was nearer above. Beyond 6.5 eV both fell short. The DFT code gives the levels and the moments, and our own scripts find the band edges among them."}, "notes": ["The DFT code calculated the crystal as relaxed in r²SCAN+rVV10, with no atom moved, in r²SCANh, which has 10% exact exchange at every range, with the rest of exchange and correlation from r²SCAN."], "structure": {"cell": {"a": 7.569, "b": 10.193, "c": 7.477, "beta": 102.74}, "sites": [["Cs", "4e", 0.1655, 0.5614, 0.2881], ["Sb", "4e", 0.4096, 0.1692, 0.369], ["Se", "4e", 0.1725, 0.2477, 0.5453], ["Se", "4e", 0.3233, 0.5699, 0.7964]], "relaxed_in": "r²SCAN+rVV10", "starting_structure": "a measured one from the Crystallography Open Database"}, "values": {"band_gap_by_r²SCANh_in_eV": 2.03}, "notes_on_the_results": {"notes": ["Band gap (r²SCANh): 2.03 eV, indirect, from a point near k = (0.01, 0, 0.37) to the zone-boundary point k = (0.5, 0, 0). The least direct gap is 2.30 eV, at the zone-boundary point k = (0.5, 0, 0). r²SCAN+rVV10's own gap is 1.54 eV, and its least direct gap is 1.79 eV. Here k is in the reciprocal axes of the conventional cell."]}, "run_times": {"this_calculation": ["r²SCANh single point with band energies (16 atoms, 20 k-points, bands at 7 k-points): 46 s on 32 vCPUs (AMD EPYC)."]}}